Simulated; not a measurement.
{"formula": "BaBi2Sb", "space_group": "P4/mmm", "property": "orbital make-up of the electronic states", "method": {"name": "r²SCAN+rVV10, with Löwdin's projections of the states", "program": "our DFT code", "known_error": "In our tests on 61 crystals, our DFT code and VASP agreed within 0.05 eV on a centre and 1 point on a share nine times in ten, but another choice of orbitals often changes a share by 10 to 60% of itself, and typically moves a centre by 0.1 eV, or by 0.3 for an early metal's d and 0.7 for a metal's p."}, "notes": ["Our DFT code projects the states on free atoms' orbitals, made orthogonal by Löwdin's method, and our own script averages over energy, so counts and shares are approximate.", "A shell's centre is the mean energy of the middle 80% of its filled states, over all its element's atoms, and its marks are the means around their 10% and 90% points. Its count includes its share of the bonds, so a formally empty shell has one too.", "Energies are from the Fermi level, and states are counted down to −17 eV. A shell may have gaps between its marks, so its centre is a mean and needn't be a level. Weight in a distant band can pull a mark far out, and the centre too.", "Densities of states are of both spins, and are converged to about 5%, except beside narrow peaks and in dips. Those at the Fermi level are averaged over about 0.1 eV, so beside a steep edge they take in its tail.", "The rest of the states lies in shells that aren't named, such as most elements' outer s, or in no orbital, as between the atoms. Most metals' empty p shells aren't projected on, so their neighbours' counts and shares take in part of that weight.", "The empty d shell of Ba is projected on for the shares, and not for the counts.", "The d shell of Ba is wide enough to take in part of the neighbours' states, so its weight at the Fermi level can be too high.", "These states are calculated without spin–orbit coupling, which would split Ba 5p, Bi 6p and Sb 5p."], "values": {"filled_shells": {"Ba 5p": {"electrons_per_atom": 6.0, "centre_eV": -13.54, "lower_mark_eV": -13.8, "upper_mark_eV": -12.3}, "Bi 6s": {"electrons_per_atom": 1.9, "centre_eV": -10.67, "lower_mark_eV": -12.2, "upper_mark_eV": -7.2}, "Bi 6p": {"electrons_per_atom": 3.4, "centre_eV": -2.3, "lower_mark_eV": -5.7, "upper_mark_eV": -0.5}, "Sb 5s": {"electrons_per_atom": 1.9, "centre_eV": -8.81, "lower_mark_eV": -9.9, "upper_mark_eV": -5.6}, "Sb 5p": {"electrons_per_atom": 3.6, "centre_eV": -2.21, "lower_mark_eV": -5.0, "upper_mark_eV": -0.5}}, "states_at_the_fermi_level_per_eV_per_atom": 0.5, "mean_states_per_eV_per_atom_in_ranges_from_the_fermi_level": {"−1.5 to 0 eV": 0.55, "−0.3 to 0 eV": 0.6, "0 to 0.3 eV": 0.48, "0 to 1.5 eV": 0.48}, "shares_at_the_fermi_level_percent": {"Bi 6p": 53, "Sb 5p": 26, "Ba 5d": 12, "Bi 6s": 3, "Sb 5s": 2, "the rest": 4}, "states_at_the_fermi_level_per_eV_per_atom_of_its_element": {"Ba 5d": 0.25, "Bi 6s": 0.032, "Bi 6p": 0.53, "Sb 5s": 0.045, "Sb 5p": 0.52}}, "structure": {"cell": {"a": 5.003, "c": 5.174}, "sites": [["Ba", "1a", 0, 0, 0], ["Bi", "2e", 0, 0.5, 0.5], ["Sb", "1c", 0.5, 0.5, 0]], "relaxed_in": "r²SCAN+rVV10", "starting_structure": "a calculated one from the Alexandria database"}, "ground_state": {"method": "r²SCAN+rVV10", "program": "our DFT code", "energy_above_hull_meV_per_atom": 102, "magnetic_order": "none"}, "notes_on_the_results": {"notes": ["Within 1.5 eV of the Fermi level the density of states, per eV and atom and averaged over about 0.1 eV, is highest (0.89) at −0.85 eV. It stays above half of that from −1.08 to +0.78 eV. Within 1.5 eV of the Fermi level it is lowest (0.16) at −1.25 eV."]}, "run_times": {"this_property": ["Our DFT code, r²SCAN+rVV10 single point with density of states, 2 runs (4 atoms, 7×7×7 k-mesh, 13×13×13 k-mesh for the density of states): 49 s each on 4 vCPUs (Intel Xeon).", "Of these, the runs added for the analysis of the shells (methods run: r²SCAN+rVV10) used 3.3 vCPU-minutes.", "Of these, the runs added for the analysis of the Fermi level (methods run: r²SCAN+rVV10) used 3.3 vCPU-minutes.", "A calculation may also rest on runs that weren't added for it."]}}